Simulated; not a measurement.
{"formula": "PbCdO3", "space_group": "R-3", "property": "effective masses", "method": {"name": "r²SCAN without spin–orbit coupling or phonons, as the bare bands' conductivity masses, averaged over each edge's carriers at 300 K", "program": "The DFT code and BoltzTraP2 26.3.1"}, "notes": ["A carrier's mass is the harmonic mean over directions.", "The distance to the next band is the least at one k-point, among the states within 0.1 eV of the edge.", "Coordinates of k are in the reciprocal axes of the conventional cell.", "The remaining notes are on the crystal's structure and ground state.", "The gap of an oxide of Zn, Cd, In or tetravalent Sn in r²SCAN is often half the real one."], "caution": "Some of these results are doubtful; see the notes after them.", "structure": {"cell": {"a": 5.679, "c": 15.037}, "sites": [["Pb", "6c", 0, 0, 0.1474], ["Cd", "6c", 0, 0, 0.364], ["O", "18f", 0.0171, 0.3034, 0.7531]], "relaxed_in": "r²SCAN", "starting_structure": "a calculated one from the Open Quantum Materials Database"}, "values": {"electron_mass_mₑ": 0.13, "electron_density_of_states_mass_mₑ": 0.12, "effective_density_of_conduction_states_at_300_K_per_cm3": 1.1e+18, "conduction_bottom_at": "Γ", "distance_to_the_next_conduction_band_eV": 3.55, "hole_mass_mₑ": 3.2, "hole_masses_by_direction_mₑ": {"in the ab plane": 3.4, "along c": 2.8}, "hole_density_of_states_mass_mₑ": 9.7, "effective_density_of_valence_states_at_300_K_per_cm3": 7.6e+20, "valence_top_at": "near k = (0.16, −0.1, 0.45)", "distance_to_the_next_valence_band_eV": 0.0}, "ground_state": {"method": "r²SCAN", "program": "dft", "energy_above_hull_meV_per_atom": 0, "magnetic_order": "none"}, "notes_on_the_results": {"notes": ["HSE06 puts the valence top at Γ, so the holes' masses may differ from these.", "The gap of these bands, 0.29 eV, is well under HSE06's with spin–orbit coupling, 1.13, so a light band's mass is probably too light."], "on_the_method": {"known_error": "We have no test on bands as narrow as its holes', whose masses depend strongly on the functional, and whose real carriers often hop as small polarons."}}, "run_times": {"this_property": ["r²SCAN single point with band energies, 2 runs (10 atoms, 196 k-points): 11 s (bands at 1 k-point) and 18 s (bands at 74 k-points) on 4 vCPUs (Intel Xeon).", "r²SCAN single point with band energies, 4 runs (10 atoms, 196 k-points): from 9 s (bands at 273 k-points) to 13 s (bands at 320 k-points) on 16 vCPUs (Intel Xeon), summing to 43 s.", "BoltzTraP2, band interpolation and Boltzmann transport (10 atoms, 6 bands, 582 irreducible k-points): 11 s on 4 vCPUs (AMD EPYC).", "Together these used 14 vCPU-minutes."]}}